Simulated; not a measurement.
{"formula": "Cu2ZnGeS4", "space_group": "I-4", "property": "point defect", "of": {"defect": "S vacancy"}, "method": {"name": "HSE06 supercell at one k-point, with the atoms held where r²SCAN left them after a search in PBEsol, and corrected for its size", "program": "VASP 6.6.1, with our DFT code for the band gap and the permittivities, and pydefect 0.10.1 for the correction", "known_error": "Seven anion vacancies' levels were 0.5 eV from measured ones on average."}, "notes": ["Charges from +2 to 0 were calculated, in a supercell of 48 atoms whose images lie 9.9 Å apart. There, at one mean-value k-point, away from Γ, VASP relaxed seven defect structures with PBEsol, and then, with r²SCAN, the best at each charge that the defect held. A relaxation stops, often at its first step in the second functional, once it is predicted to gain under 4 meV more in the first or 8 meV in the second, and that gain is counted. One that runs out of steps may have up to 50 meV left. The size correction (after Kumagai and Oba) uses a static permittivity of 10.3 to 10.7 by axis.", "VASP then ran HSE06 on one of the defect's structures and on the perfect cell, with the atoms held. Those are the states that were stable in r²SCAN or might become so, and the hybrid hasn't tested any other charge. The valence-band top is the perfect cell's highest level, moved by r²SCAN's step from its k-point to the true top, and the gap of 1.9 eV is HSE06's by our DFT code.", "The remaining notes are on the crystal's structure and ground state.", "r²SCAN puts Cu's and Ag's filled d levels too high, so such a compound's gap is typically 0.6 to 1.1 eV too narrow, and can close."], "caution": "Some of these results are doubtful; see the notes after them.", "values": {"host_band_gap_eV": 1.9, "stable_charges": [0], "further_charges_may_be_stable": true, "transition_levels": []}, "structure": {"cell": {"a": 5.308, "c": 10.526}, "sites": [["Cu", "2a", 0, 0, 0], ["Cu", "2c", 0, 0.5, 0.25], ["Zn", "2b", 0, 0, 0.5], ["Ge", "2d", 0, 0.5, 0.75], ["S", "8g", 0.2423, 0.2501, 0.8729]], "relaxed_in": "r²SCAN", "starting_structure": "a calculated one from the Materials Cloud three-dimensional crystals database, as copied in the data set Massive Atomic Diversity"}, "ground_state": {"method": "r²SCAN", "program": "our DFT code", "energy_above_hull_meV_per_atom": 0, "magnetic_order": "none"}, "notes_on_the_results": {"notes": ["The defect is neutral at every Fermi level, with no level found in the gap. No positive state was found to be stable in the gap. No negative state was found to be stable in the gap.", "Counting from the valence-band top, the study from r²SCAN's energies, in the same gap, has no level in the gap.", "At a charge of 0, its nearest Ge (at first 2.26 Å away) moves about 0.45 Å inwards, its 2 nearest Cu (at first 2.29 Å away) move about 0.5 Å outwards, and its nearest Zn (at first 2.33 Å away) moves about 0.4 Å outwards.", "No run was made at a negative charge, since the search stops where PBEsol shows no level of the defect's own for more electrons, so such a state isn't ruled out."]}, "run_times": {"this_property": ["Our DFT code, r²SCAN single point (8 atoms, 75 k-points): 6 s on 4 vCPUs (AMD EPYC).", "Our DFT code, HSE06 single point with band energies (8 atoms, 5×5×5 k-mesh, bands at 1 k-point): 59 s on 16 vCPUs (AMD EPYC).", "Our DFT code, r²SCAN single point with band energies (8 atoms, 128 k-points, bands at 4 k-points): 8 s on 4 vCPUs (AMD EPYC).", "Our DFT code, r²SCAN DFPT Γ-point phonons, permittivity and Born charges with their ground state (8 atoms, 144 k-points, 9×9×9 k-mesh for the density and further k-points of its own for the field's response): 57 s on 16 vCPUs (AMD EPYC).", "pydefect, finite-size charge corrections, 6 runs: 2 to 3 s each on 4 vCPUs (AMD EPYC), summing to 17 s.", "Its runs, timed or not, include those on the perfect crystal, and the semilocal search for the defect's structures."]}}